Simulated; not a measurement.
{"formula": "Ti", "space_group": "P6_3/mmc", "property": "sound speeds, the Debye temperature, and rough estimates of the thermal conductivity", "method": {"name": "Christoffel's equation for sound, starting from the crystal as relaxed in revPBE", "program": "dft", "run_in": "revPBE", "by_quantity": ["Debye temperature, longitudinal speed of sound, transverse speed of sound: revPBE, from the elastic constants"], "in_general": "The elastic constants, from strained cells in the ground state's own method, give the speeds and the Debye temperature. Cahill's model gives the conductivity of a glass, and Slack's formula a rough one for the crystal, with no scattering calculated and the anharmonicity guessed from Poisson's ratio. In our test on 51 measured crystals, with r²SCAN's elastic constants, Slack's was typically off by a factor of 2.6, either way. The ground state's own program gives the stresses. Our own scripts fit the elastic constants to them, and apply the published formulas."}, "structure": {"cell": {"a": 2.959, "c": 4.684}, "sites": [["Ti", "2c", "1/3", "2/3", 0.25]], "relaxed_in": "revPBE", "starting_structure": "a measured one from the Crystallography Open Database"}, "values": {"longitudinal_sound_speed_of_a_polycrystal_in_km/s": 6.18, "shear_sound_speed_of_a_polycrystal_in_km/s": 3.27, "Debye_mean_of_the_sound_speeds_in_km/s": 3.65, "highest_sound_speed_in_any_direction_in_km/s": 6.38, "lowest_sound_speed_in_any_direction_in_km/s": 3.18, "acoustic_impedance_of_a_polycrystal_in_MRayl": 27.7, "Debye_temperature_from_the_elastic_constants_in_K": 417, "least_lattice_thermal_conductivity_at_300_K_by_Cahill's_model_in_W/(m_K)": 0.91, "lattice_thermal_conductivity_at_300_K_by_Slack's_formula_in_W/(m_K)": null}, "notes_on_the_results": {"notes": ["Sound, from the elastic constants by the DFT code's revPBE: in a polycrystal 6.18 km/s lengthwise and 3.27 in shear, from a bulk modulus of 107 GPa, a shear modulus of 47.9 GPa and a density of 4.48 g/cm³. Its acoustic impedance is 27.7 MRayl.", "The three waves' speeds in km/s are 6.20, 3.25 and 3.18 along a; 6.38, 3.18 and 3.18 along c. Over all directions they range from 3.18 to 6.38.", "Debye temperature: 417 K, from a mean speed of 3.65 km/s, which is over the single crystal's directions and weights the slowest waves most.", "Cahill's model gives 0.91 W/(m K) at 300 K for the conductivity that its lattice would have as a glass, which is roughly the least that it could have.", "In revPBE it is a metal, whose electrons carry and scatter heat, so Slack's estimate is left out."]}, "run_times": {"this_calculation": ["revPBE relaxation in a fixed cell for the elastic constants, 2 runs (2 atoms, 14,112 k-points, 1 step): 3 s each on 4 vCPUs (AMD EPYC).", "revPBE relaxation in a fixed cell for the elastic constants, 2 runs (2 atoms, 14,112 k-points, 3 steps): 18 to 26 s each on 16 vCPUs (AMD EPYC).", "Together these used 12 vCPU-minutes."]}}